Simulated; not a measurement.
{"formula": "Ca2Ag5Ga3", "space_group": "Cmc2_1", "property": "orbital make-up of the electronic states", "method": {"name": "r²SCAN, with Löwdin's projections of the states", "program": "our DFT code", "known_error": "In our tests on 61 crystals, our DFT code and VASP agreed within 0.05 eV on a centre and 1 point on a share nine times in ten, but another choice of orbitals often changes a share by 10 to 60% of itself, and typically moves a centre by 0.1 eV, or by 0.3 for an early metal's d and 0.7 for a metal's p."}, "notes": ["Our DFT code projects the states on free atoms' orbitals, made orthogonal by Löwdin's method, and our own script averages over energy, so counts and shares are approximate.", "A shell's centre is the mean energy of the middle 80% of its filled states, over all its element's atoms, and its marks are the means around their 10% and 90% points. Its count includes its share of the bonds, so a formally empty shell has one too.", "Energies are from the Fermi level, and states are counted down to −12 eV, or −17 for Ga 4s and Ga 4p. A shell may have gaps between its marks, so its centre is a mean and needn't be a level. Weight in a distant band can pull a mark far out, and the centre too.", "Densities of states are of both spins, and are converged to about 5%, except beside narrow peaks and in dips. Those at the Fermi level are averaged over about 0.1 eV, so beside a steep edge they take in its tail.", "The rest of the states lies in shells that aren't named, such as most elements' outer s, or in no orbital, as between the atoms. Most metals' empty p shells aren't projected on, so their neighbours' counts and shares take in part of that weight.", "The empty d shell of Ca is projected on for the shares, and not for the counts.", "The d shell of Ca is wide enough to take in part of the neighbours' states, so its weight at the Fermi level can be too high."], "values": {"filled_shells": {"Ag 4d": {"electrons_per_atom": 9.8, "centre_eV": -5.13, "lower_mark_eV": -6.0, "upper_mark_eV": -4.1}, "Ga 4s": {"electrons_per_atom": 1.5, "centre_eV": -6.26, "lower_mark_eV": -8.3, "upper_mark_eV": -1.7}, "Ga 4p": {"electrons_per_atom": 2.8, "centre_eV": -2.45, "lower_mark_eV": -5.8, "upper_mark_eV": -0.3}}, "states_at_the_fermi_level_per_eV_per_atom": 0.37, "mean_states_per_eV_per_atom_in_ranges_from_the_fermi_level": {"−1.5 to 0 eV": 0.37, "−0.3 to 0 eV": 0.38, "0 to 0.3 eV": 0.39, "0 to 1.5 eV": 0.37}, "shares_at_the_fermi_level_percent": {"Ga 4p": 53, "Ca 3d": 21, "Ag 4d": 8, "Ga 4s": 4, "the rest": 15}, "states_at_the_fermi_level_per_eV_per_atom_of_its_element": {"Ca 3d": 0.39, "Ag 4d": 0.056, "Ga 4s": 0.045, "Ga 4p": 0.65}}, "structure": {"cell": {"a": 4.578, "b": 24.418, "c": 7.129}, "sites": [["Ca", "4a", 0, 0.019, 0], ["Ca", "4a", 0, 0.3251, 0.0545], ["Ag", "4a", 0, 0.1016, 0.6836], ["Ag", "4a", 0, 0.1992, 0.9089], ["Ag", "4a", 0, 0.2213, 0.3085], ["Ag", "4a", 0, 0.3767, 0.487], ["Ag", "4a", 0, 0.4435, 0.8153], ["Ga", "4a", 0, 0.1144, 0.2876], ["Ga", "4a", 0, 0.2731, 0.6218], ["Ga", "4a", 0, 0.4508, 0.2019]], "relaxed_in": "r²SCAN", "starting_structure": "a calculated one from the Alexandria database"}, "ground_state": {"method": "r²SCAN", "program": "our DFT code", "energy_above_hull_meV_per_atom": 76, "magnetic_order": "none"}, "notes_on_the_results": {"notes": ["Within 1.5 eV of the Fermi level the density of states, per eV and atom and averaged over about 0.1 eV, is highest (0.43) at −0.40 eV. Within 1.5 eV of the Fermi level it is lowest (0.31) at −1.40 eV."]}, "run_times": {"this_property": ["Our DFT code, r²SCAN single point with density of states, 2 runs (20 atoms, 320 k-points, 2,025-point k-mesh for the density of states): 2.9 to 4.0 min each on 16 vCPUs (AMD EPYC).", "Of these, the runs added for the analysis of the shells (methods run: r²SCAN) used 63 vCPU-minutes.", "Of these, the runs added for the analysis of the Fermi level (methods run: r²SCAN) used 46 vCPU-minutes.", "A calculation may also rest on runs that weren't added for it."]}}